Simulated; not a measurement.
{"formula": "Pd5Al2Si", "space_group": "Pbam", "property": "optical response and colour of a metal", "method": {"name": "r²SCAN", "program": "dft", "known_error": "In our tests on 21 metals, its reflectance near 633 nm missed the measured one by 4 percentage points in the median, but by 19 to 28 in copper, TiN and AuAl₂, and in an earlier test by 38 in VN."}, "notes": ["The spectrum is that of independent particles, without local fields or spin–orbit coupling. The free electrons' damping isn't calculated, but taken as 0.1 eV. The transitions between bands are smeared by 0.1 eV, and their lifetimes, which would smooth peaks and dips, are left out.", "A reflectance is a flat surface's at normal incidence, and the colour is that of its mirror reflection in daylight. They and ε are means over polarisations. The film is free-standing and has that mean ε, and the sunlight is AM1.5G. The sphere is far smaller than the wavelength, and a value for a range is a mean over photon energy.", "The lowest plasmon is taken as the first energy at which ε₁ rises through zero with an ε₂ under 2, or under 5 if that zero is sharp. The strongest peak of energy loss can lie far higher. Over 8 eV ε₁ often grazes zero, so the plasmon can be many eV wide, and another zero could have counted. Its energy hasn't been tested against measurement."], "values": {"unscreened_plasma_energy_of_free_electrons_eV": 4.45, "least_unscreened_plasma_energy_over_polarisations_eV": 3.94, "polarisation_of_plasmon_and_onset": "along c", "lowest_plasmon_eV": 18.25, "interband_onset_eV": null, "reflectance_percent": {"450 nm": 48, "550 nm": 51, "633 nm": 54, "650 nm": 56}, "permittivity_at_633_nm": {"ε1": -4.2, "ε2": 12}, "interband_ε2": {"0.5 eV": 101, "0.75 eV": 61, "1 eV": 39, "1.25 eV": 25, "1.5 eV": 14, "2 eV": 12, "3 eV": 8.6, "5 eV": 6.4}, "plasmonic_quality_−ε1/ε2_at_633_nm": 0.34, "colour_CIELAB": {"L*": 77, "a*": -1, "b*": 3, "C*": 4}, "sunlight_absorbed_by_an_opaque_piece_percent": 36, "daylight_through_a_10_nm_film_percent": 33, "width_of_hyperbolic_range_eV": 0.0, "absorption_of_a_small_sphere_in_water_um2_per_um3": {"400 to 700 nm": 23, "700 to 1350 nm": 5.5}, "mean_interband_ε2_from_800_to_2500_nm": 45}, "structure": {"cell": {"a": 5.404, "b": 10.346, "c": 4.065}, "sites": [["Pd", "2a", 0, 0, 0], ["Pd", "4g", 0.1139, 0.2773, 0], ["Pd", "4h", 0.1766, 0.5995, 0.5], ["Al", "4h", 0.1379, 0.8519, 0.5], ["Si", "2c", 0, 0.5, 0]], "relaxed_in": "r²SCAN", "starting_structure": "a calculated one from the Alexandria database"}, "ground_state": {"method": "r²SCAN", "program": "dft", "energy_above_hull_meV_per_atom": 30, "magnetic_order": "none"}, "notes_on_the_results": {"notes": ["The free electrons' plasma energy is 4.45 eV (4.1 along a, 3.9 along b and 5.2 along c). The plasmon is given for light polarised along c, where the crystal conducts best. That polarisation's ε₁ first rises through zero at 3.13 eV, but with an ε₂ of 7.9 that is too damped to count as a plasmon. The lowest zero that is sharp, or has little loss, is the plasmon at 18.25 eV.", "For light polarised along c, the ε₂ of the transitions between bands is already over 1 at 0.3 eV, the lowest energy that is looked at, so no onset is given. A clear window, in which it stays under 1 just above the plasmon, is looked for only where the plasmon lies under 5 eV.", "At 633 nm, by axis, ε is 1.0 + 13i along a, −8.3 + 16i along b and −5.3 + 9.0i along c. Depending on the polarisation, it reflects 45% along a, 62% along b and 56% along c, a contrast of 17 points.", "The absorption of a small sphere of it in water has no strong, clear peak between 0.5 and 5 eV, but rises to 50 μm² per μm³ by 5 eV. The sphere's plasmon needs ε₁ near −3.5 and a small ε₂.", "From 3.13 eV to 3.98 eV, ε₁ is negative for one polarisation and positive for another, and that is the widest of several such stretches. But to count as hyperbolic it has to be larger in size than ε₂ in both, and no such range is 0.05 eV wide. Within that stretch it comes nearest at 3.67 eV, where ε is −0.84 + 7.1i along a, 0.54 + 8.6i along b and 0.90 + 7.5i along c."]}, "run_times": {"this_property": ["r²SCAN single point with independent-particle optics (16 atoms, 252 k-points, 126-point k-mesh for the optics, 223 bands, k·p interpolation between the k-points): 3.0 min on 4 vCPUs (AMD EPYC)."]}}